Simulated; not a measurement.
{"series": "Ir on Sb's site in different crystals", "what_changes": "the host, in order of its band gap", "about": "These values are gathered from the members' own records, and the series may have further members that aren't given here. A pair of members is compared in the methods that have both. The methods disagree on it if two put it in opposite orders, each by more than any stated margin, and it's otherwise too close to tell if one is within that margin. Signs are counted likewise. A percentage is null where the mean size is within the margin. Agreement between methods doesn't show that they're right.", "quantities": [{"quantity": "formation energy from the elements at 0 K, with the Fermi level in mid-gap, in eV", "methods_and_checks": ["The guest comes from its element at 0 K, and any atom that it replaces returns to its own, so no compound limits their chemical potentials. The Fermi level is in the middle of HSE06's gap, and each method has its own lowest charge there. The elements have r²SCAN's structures and magnetic orders in each method, but for weak moments and moves worth under 0.05 eV, and any change that r²SCAN found in a larger supercell is added in each. Unless it's noted otherwise, the r²SCAN and rev-vdW-DF2 values are VASP's, shifted by our DFT code's difference from it on single points in r²SCAN. The HSE06 value comes from the same code and supercells as its levels, with no dispersion forces. The rev-vdW-DF2 value comes from single points in VASP on r²SCAN's structures and spins, at each charge within 0.5 eV of the lowest in r²SCAN. HSE06's and rev-vdW-DF2's formation energies haven't been checked against measurements."], "members": [{"member": "Sb2Te3 (R-3m)", "note": "HSE06's value rests on elemental Ir, and a hybrid is poorly suited to a metal with partly filled d bands.", "r²SCAN+rVV10": 0.22, "HSE06": -0.28, "rev-vdW-DF2": 0.44}, {"member": "BiSbTe3 (P2/m)", "note": "HSE06's value rests on elemental Ir, and a hybrid is poorly suited to a metal with partly filled d bands.", "r²SCAN+rVV10": 0.43, "HSE06": -0.1, "rev-vdW-DF2": 0.62}], "agreement": {"margin": 0.1, "all methods": {"on_each_member's_sign": {"agree": 0, "disagree": 1, "too_close_to_tell": 1}, "on_each_pair's_order": {"agree": 1, "disagree": 0}}, "HSE06 against r²SCAN+rVV10": {"on_each_member's_sign": {"agree": 0, "disagree": 1, "too_close_to_tell": 1}, "on_each_pair's_order": {"agree": 1, "disagree": 0}, "mean_difference": -0.515, "mean_absolute_difference_as_percent_of_the_mean_size": 158.5, "mean_absolute_difference_in_changes_between_members_as_percent_of_their_mean_size": 14.3}, "rev-vdW-DF2 against r²SCAN+rVV10": {"on_each_member's_sign": {"agree": 2, "disagree": 0}, "on_each_pair's_order": {"agree": 1, "disagree": 0}, "mean_difference": 0.205, "mean_absolute_difference_as_percent_of_the_mean_size": 63.1, "mean_absolute_difference_in_changes_between_members_as_percent_of_their_mean_size": 14.3}}}]}